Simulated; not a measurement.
{"formula": "Li2Fe3PtO8", "space_group": "R-3m", "property": "band gap", "method": {"name": "HSE06, without phonons or spin–orbit coupling", "program": "dft", "known_error": "In our tests HSE06 and r²SCAN disagreed on which magnets are half-metals, as on Co₂MnSi and Co₂FeSi, and we have no test of one spin's gap against measurement."}, "notes": ["HSE06 exaggerates a metal's splitting of the spins, and can make a half-metal of one that really has no such gap, or no moments.", "The calculation keeps the crystal's symmetry, so it could miss a gap that needs orbitals or charges to order, or atoms to pair.", "The remaining notes are on the crystal's structure and ground state.", "r²SCAN+U can choose the wrong magnetic order, or give one to a crystal that really has none."], "caution": "The crystal's structure or ground state is in some doubt; see the notes after the results.", "values": {"band_gap_eV": 0.0, "gap_of_one_spin_eV": 2.82, "sizes_of_the_largest_moments_within_atomic_spheres_μB": {"Fe": 3.93, "O": 0.16}}, "structure": {"cell": {"a": 5.921, "c": 14.806}, "sites": [["Li", "6c", 0, 0, 0.3691], ["Fe", "9d", 0.5, 0, 0.5], ["Pt", "3a", 0, 0, 0], ["O", "6c", 0, 0, 0.2345], ["O", "18h", 0.1521, 0.8479, 0.0858]], "relaxed_in": "r²SCAN+U (U = 2.5 eV on Fe)", "starting_structure": "a calculated one, made by putting other elements into a structure from the Materials Project or the Crystallography Open Database and relaxing it with the learned potential PET-OMat"}, "ground_state": {"method": "r²SCAN+U", "program": "dft", "energy_above_hull_meV_per_atom": 32, "band_gap_eV": 0.0, "band_gap_with_spin_orbit_eV": 0.0, "magnetic_order": "ferromagnetic", "kind_of_order_is_decided_in_this_method": false}, "notes_on_the_results": {"notes": ["It is a half-metal in HSE06: the minority spin has a gap of 2.82 eV, with the Fermi level about 0.7 eV above the gap's lower edge.", "In r²SCAN+U it is a half-metal too.", "The remaining notes are on the crystal's structure and ground state.", "The magnetic order is undecided, since the lowest states are too close to rank with confidence.", "The ground state's Fermi level lies about 0.5 eV below a gap of about 1.1 eV, with 1 hole between them for every 14 atoms.", "The crystal comes out as a metal with its U, which suits insulators: a U favours moments, and an order of charges or orbitals that would open a gap can be missed."]}, "run_times": {"this_property": ["HSE06 single point with band energies, 2 runs (14 atoms, 100 k-points, bands at 6 k-points, spin-polarised): 88 to 90 s each on 16 vCPUs (Intel Xeon).", "PBEsol+U single point, 2 runs (14 atoms, 16 k-points, spin-polarised): 5 s each on 4 vCPUs (Intel Xeon).", "PBEsol+U search for the lowest filling of the orbitals (14 atoms, 16 k-points, spin-polarised, light settings): 10 s on 4 vCPUs (Intel Xeon).", "Together these used 49 vCPU-minutes."]}}